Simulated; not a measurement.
{"material": "amorphous La₆₁Al₂₉Ba₁₀ oxynitride with 31% N", "nominal_atomic_percent": {"Al": 12.86, "Ba": 4.43, "La": 27.05, "N": 17.26, "O": 38.41}, "how_its_cells_were_made": "The learned potential PET-MAD-S 1.6 cooled 6 melts of about 98 atoms (starting temperature 3700 to 4100 K) at 82 to 90 K/ps, with its pressure corrected to DFT's, to 45% of their starting temperature, and then to 300 K in a few ps. VASP, in r²SCAN+rVV10 without spin, then relaxed each glass's atoms and volume at 0 K. Springs kept the hot anions from pairing. So fast a quench leaves more disorder than a real glass has, and the composition may really crystallise or unmix.", "cell": "Number 2 of 6. One cell's values scatter about the glass's.", "atoms_in_the_cell": {"Al": 12, "Ba": 5, "La": 27, "N": 17, "O": 38}, "structure": {"method": "A learned potential's quench, last relaxed in r²SCAN+rVV10 by our DFT code.", "cubic_cell_side_angstrom": 11.826, "positions_angstrom": {"Al": [[11.7, 1.98, 5.78], [10.47, 5.94, 2.44], [9.97, 11.26, 6.86], [4.3, 2.85, 2.04], [8.39, 1.43, 6.42], [2.08, 9.89, 3.42], [3.86, 5.27, 1.49], [5.89, 2.78, 4.77], [11.04, 5.33, 4.84], [9.11, 11.73, 1.29], [0.22, 1.89, 9.22], [1.38, 4.58, 0.96]], "Ba": [[7.63, 5.47, 6.05], [1.44, 7.76, 5.86], [2.99, 4.55, 4.79], [1.27, 11.26, 7.23], [5.5, 1.95, 8.01]], "La": [[3.63, 0.33, 5.02], [7.12, 5.55, 2.25], [4.0, 11.09, 1.28], [3.73, 9.79, 9.02], [1.48, 1.99, 2.73], [0.22, 10.54, 10.73], [2.79, 2.51, 10.78], [5.05, 8.3, 3.92], [6.07, 4.85, 10.76], [8.96, 8.48, 4.21], [4.38, 7.91, 0.27], [6.92, 11.59, 3.37], [10.25, 8.26, 7.98], [4.33, 5.61, 7.71], [6.76, 2.01, 0.33], [11.1, 11.27, 3.73], [6.58, 10.51, 6.82], [11.82, 4.54, 7.68], [9.24, 2.72, 3.95], [10.63, 2.56, 0.38], [8.7, 11.72, 9.9], [9.87, 6.31, 11.32], [8.7, 3.45, 9.12], [7.97, 8.98, 0.73], [0.9, 7.64, 1.66], [1.57, 6.89, 9.84], [6.94, 7.86, 9.23]], "N": [[9.3, 7.22, 1.8], [8.33, 11.74, 7.51], [1.07, 2.79, 0.49], [4.27, 1.48, 0.75], [10.13, 0.89, 5.6], [5.31, 4.14, 1.09], [10.45, 11.7, 0.06], [8.39, 4.36, 11.52], [2.72, 4.09, 2.29], [2.59, 6.01, 0.29], [7.26, 1.88, 9.93], [6.82, 1.21, 5.34], [11.5, 5.31, 1.06], [8.64, 3.19, 6.82], [9.04, 10.48, 2.69], [11.81, 3.74, 5.24], [4.4, 2.25, 3.78]], "O": [[8.1, 8.25, 7.22], [6.59, 7.1, 11.57], [10.39, 1.91, 9.8], [4.02, 6.92, 5.67], [4.31, 3.85, 9.41], [11.78, 6.43, 3.65], [8.45, 1.48, 1.97], [1.38, 0.64, 9.74], [9.0, 8.51, 10.18], [1.94, 5.77, 7.63], [3.16, 9.87, 11.22], [2.96, 8.78, 2.37], [6.69, 5.58, 8.55], [10.78, 10.78, 8.46], [10.49, 9.84, 5.89], [5.21, 3.81, 6.13], [1.17, 0.99, 5.05], [11.08, 6.3, 9.2], [4.2, 11.48, 7.28], [11.04, 1.69, 2.69], [10.67, 6.37, 6.23], [7.05, 3.8, 3.86], [6.04, 9.94, 9.07], [0.26, 1.92, 7.48], [0.44, 9.27, 3.32], [7.05, 9.72, 4.72], [0.3, 8.25, 11.37], [7.1, 7.09, 3.97], [4.24, 7.46, 9.45], [2.06, 11.49, 2.66], [2.5, 9.95, 5.11], [1.48, 8.86, 8.48], [4.73, 10.83, 3.59], [7.6, 11.42, 0.3], [0.92, 3.48, 9.54], [4.76, 6.55, 2.31], [9.61, 5.06, 3.74], [5.8, 9.31, 1.52]]}}, "density": {"method": "The volume that VASP's r²SCAN+rVV10 gave after the learned potential's quench.", "known_error": "It was 4% from the measured density (root mean square) in 45 oxide glasses and dense films.", "g_per_cm3": 5.63}, "thermal_conductivity": {"method": "Calculated by the harmonic theory of Allen and Feldman, in r²SCAN+rVV10 without spin, by our plane-wave PAW DFT code. That relaxed the cell's atoms again at its volume, to 0.003 eV/Å, and found its force constants by perturbation theory, at 500 eV and Γ. They were interpolated to 4×4×4 wavevectors, with the long-ranged forces of the Born charges. A mode's diffusivity sums its couplings to the others by the heat flux, and we gave that sum's delta function a Gaussian's standard deviation of 0.88 meV, which is four spacings of the lower half of the modes. The modes have Bose–Einstein statistics, and the structure is frozen at every temperature. Anharmonicity, the long free paths of sound waves, any electrons' heat and a film's interfaces are left out.", "known_error": "It usually reads low, and it failed its check on films. For about 55 bulk oxide glasses at room temperature, it gave a median 0.8 of the measured value, and 0.65 to 1.1 for eight in ten. About a quarter of those were measured as diffusivities, which we multiplied by our own heat capacities. For 19 oxide and nitride films the median was 0.8 too, but that range was 0.5 to 1.6, and it predicted the changes between one laboratory's films no better than assuming none. In–Zn and In–Ga–Zn oxides read 0.45 to 0.75, and no oxide of Hf or Zr could be checked. Other temperatures are nearly unchecked, and the cold values can be much lower still, as Si₃N₄'s was at 100 K.", "at_300_k_w_per_m_k": 0.665, "along_x_y_and_z_at_300_k_w_per_m_k": [0.628, 0.648, 0.72], "by_temperature_w_per_m_k": {"100 K": 0.375, "150 K": 0.496, "200 K": 0.576, "250 K": 0.63, "300 K": 0.665, "400 K": 0.708, "500 K": 0.73, "600 K": 0.743}}, "dielectric_response": {"method": "Perturbation theory in r²SCAN+rVV10 by our DFT code, on a shifted 2×2×2 mesh, with the ions' part from the harmonic modes at Γ. One soft mode can dominate that part in a cell.", "known_error": "These weren't themselves checked against measurements. In 356 oxide cells both constants were a median 2% above those of a method in VASP, whose static constant erred by about 25% against measured oxides. That one was 1.6 to 1.8 times too high for five of nine films with much La or Zr, and only 0.4 to 0.6 of the four highest measured constants, those of Nb₂O₅, SrTa₂O₆, LaLuO₃ and a bismuth borate.", "electronic_dielectric_constant": 4.74, "static_dielectric_constant": 23.3, "mean_born_charges_e": {"Al": 2.43, "Ba": 2.72, "La": 3.97, "N": -3.03, "O": -2.59}}, "run_times": ["r²SCAN+rVV10 relaxation, perturbation theory with a field and Allen–Feldman sums in our DFT code (99 atoms): 748 s on 16 vCPUs (AMD EPYC)."]}